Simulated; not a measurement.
{"formula": "CsLiThF6", "space_group": "P312", "property": "band gap", "method": {"name": "HSE06, without phonons or spin–orbit coupling, but for the values that name the coupling", "program": "dft"}, "notes": ["HSE06's band edges were sought on its k-mesh, at points where the ground state's bands lie at or near their edges, and where its own levels pointed to a narrower gap. So a place that symmetry doesn't fix is usually taken from those bands, and is only rough.", "The change that spin–orbit coupling makes to the gap is from HSE06 made self-consistent with it.", "Coordinates of k are in the reciprocal axes of the conventional cell."], "structure": {"cell": {"a": 5.734, "c": 6.58}, "sites": [["Cs", "1a", 0, 0, 0], ["Li", "1d", "1/3", "2/3", 0.5], ["Th", "1f", "2/3", "1/3", 0.5], ["F", "6l", 0.0207, 0.3891, 0.6807]], "relaxed_in": "r²SCAN", "starting_structure": "a calculated one from the Alexandria database"}, "values": {"band_gap_eV": 8.24, "gap_type": "indirect", "valence_top_at": "near k = (0.33, 0.33, 0.02)", "conduction_bottom_at": "Γ", "least_direct_gap_eV": 8.4, "least_direct_gap_at": "Γ", "band_gap_with_spin_orbit_eV": 7.94, "least_direct_gap_with_spin_orbit_eV": 8.22}, "ground_state": {"method": "r²SCAN", "program": "dft", "energy_above_hull_meV_per_atom": 140, "band_gap_eV": 7.02, "band_gap_with_spin_orbit_eV": 6.75, "magnetic_order": "none"}, "notes_on_the_results": {"on_the_method": {"known_error": "In our tests on 19 halides to which it gave over 6 eV, HSE06 was 2 eV narrower than the measured gap on average."}}, "run_times": {"this_property": ["HSE06 single point with band energies, 2 runs (9 atoms): 14 s (3×3×3 k-mesh, bands at 1 k-point) and 25 s (48 k-points, bands at 3 k-points) on 16 vCPUs (Intel Xeon).", "HSE06+SOC single point with band energies (9 atoms, 3×3×3 k-mesh, bands at 1 k-point): 94 s on 16 vCPUs (Intel Xeon).", "Together these used 35 vCPU-minutes."]}}